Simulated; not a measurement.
{"formula": "NiRhIrPd", "space_group": "P4mm", "property": "altermagnetism and spin splitting", "method": {"name": "r²SCAN", "program": "dft", "known_error": "Its classing of a given order agreed with a second analysis for all 137 antiferromagnets in our tests, so it is as sure as the calculated order and structure."}, "notes": ["The values leave out spin–orbit coupling.", "The remaining notes are on the crystal's structure and ground state.", "r²SCAN can give a metal moments that are too large, or that the real one lacks, and can choose the wrong order."], "caution": "The crystal's structure or ground state is in some doubt; see the notes after the results.", "values": {"is_altermagnet": false, "largest_spin_moment_within_a_sphere_μB": 0.7}, "structure": {"cell": {"a": 2.701, "c": 7.352}, "sites": [["Ni", "1a", 0, 0, 0], ["Rh", "1a", 0, 0, 0.4823], ["Ir", "1b", 0.5, 0.5, 0.2307], ["Pd", "1b", 0.5, 0.5, 0.7556]], "relaxed_in": "r²SCAN", "starting_structure": "a calculated one from the Alexandria database"}, "ground_state": {"method": "r²SCAN", "program": "dft", "energy_above_hull_meV_per_atom": 51, "magnetic_order": "antiferromagnetic", "kind_of_order_is_decided_in_this_method": false}, "notes_on_the_results": {"notes": ["In the calculated order, spins are parallel out to 6.04 Å, and opposed in all of the Ni–Ni pairs at 7.35 Å and in none at 7.64 Å. The real crystal's pattern can be another.", "It isn't an altermagnet, since a translation takes one spin's atoms to the other's, which makes the two spins' bands the same at every k-point. None of the orders that were searched is one.", "The remaining notes are on the crystal's structure and ground state.", "The magnetic order is undecided, since the lowest states are too close to rank with confidence."]}}